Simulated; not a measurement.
{"formula": "Sr2Cu4AuAs3", "space_group": "P-4m2", "property": "optical response and colour of a metal", "method": {"name": "r²SCAN", "program": "dft", "known_error": "In our tests on 21 metals, its reflectance near 633 nm missed the measured one by 4 percentage points in the median, but by 19 to 28 in copper, TiN and AuAl₂, and in an earlier test by 38 in VN."}, "notes": ["The spectrum is that of independent particles, without local fields or spin–orbit coupling. The free electrons' damping isn't calculated, but taken as 0.1 eV. The transitions between bands are smeared by 0.1 eV, and their lifetimes, which would smooth peaks and dips, are left out.", "A reflectance is a flat surface's at normal incidence, and the colour is that of its mirror reflection in daylight. They and ε are means over polarisations. The film is free-standing and has that mean ε, and the sunlight is AM1.5G. The sphere is far smaller than the wavelength, and a value for a range is a mean over photon energy. The dip is the lowest clear local minimum from 390 to 750 nm, and its place is only rough.", "r²SCAN puts the filled d bands of Cu too high, so any transitions from them begin too low, in a true metal by some tenths of an eV.", "The lowest plasmon is taken as the first energy at which ε₁ rises through zero with an ε₂ under 2, or under 5 if that zero is sharp. The strongest peak of energy loss can lie far higher. Over 8 eV ε₁ often grazes zero, so the plasmon can be many eV wide, and another zero could have counted. Its energy hasn't been tested against measurement."], "structure": {"cell": {"a": 4.312, "c": 10.117}, "sites": [["Sr", "2g", 0, 0.5, 0.2443], ["Cu", "1a", 0, 0, 0], ["Cu", "1b", 0.5, 0.5, 0], ["Cu", "2g", 0, 0.5, 0.6327], ["Au", "1c", 0.5, 0.5, 0.5], ["As", "1d", 0, 0, 0.5], ["As", "2g", 0, 0.5, 0.8692]], "relaxed_in": "r²SCAN", "starting_structure": "a calculated one from the Alexandria database"}, "values": {"unscreened_plasma_energy_of_free_electrons_eV": 3.6, "least_unscreened_plasma_energy_over_polarisations_eV": 1.68, "polarisation_of_plasmon_and_onset": "across c", "lowest_plasmon_eV": 13.79, "interband_onset_eV": null, "reflectance_percent": {"450 nm": 38, "550 nm": 41, "633 nm": 51, "650 nm": 49}, "permittivity_at_633_nm": {"ε1": 0.17, "ε2": 17}, "dip_in_reflectance": {"wavelength_nm": 520, "reflectance_percent": 35}, "interband_ε2": {"0.5 eV": 15, "0.75 eV": 18, "1 eV": 16, "1.25 eV": 19, "1.5 eV": 17, "2 eV": 16, "3 eV": 11, "5 eV": 7.2}, "colour_CIELAB": {"L*": 71, "a*": 9, "b*": 6, "C*": 11}, "sunlight_absorbed_by_an_opaque_piece_percent": 51, "daylight_through_a_10_nm_film_percent": 39, "width_of_hyperbolic_range_eV": 0.17, "absorption_of_a_small_sphere_in_water_um2_per_um3": {"400 to 700 nm": 18, "700 to 1350 nm": 7.4}, "mean_interband_ε2_from_800_to_2500_nm": 17}, "ground_state": {"method": "r²SCAN", "program": "dft", "energy_above_hull_meV_per_atom": 51, "magnetic_order": "none"}, "notes_on_the_results": {"notes": ["The free electrons' plasma energy is 3.60 eV (4.2 across c and 1.7 along c). The plasmon is given for light polarised across c, where the crystal conducts best. That polarisation's ε₁ first rises through zero at 1.23 eV, but with an ε₂ of 13 that is too damped to count as a plasmon. The lowest zero that is sharp, or has little loss, is the plasmon at 13.79 eV.", "Up to 8 eV, the mean ε₂ of the transitions between bands has local peaks of 12 at 3.4 eV and 6.6 at 6.6 eV. For light polarised across c, the ε₂ of the transitions between bands is already over 1 at 0.3 eV, the lowest energy that is looked at, so no onset is given. A clear window, in which it stays under 1 just above the plasmon, is looked for only where the plasmon lies under 5 eV.", "At 633 nm, by axis, ε is 1.9 + 16i across c and −3.2 + 19i along c. Depending on the polarisation, it reflects 48% across c and 56% along c, a contrast of 9 points by the unrounded values.", "Between 0.5 and 5 eV, a small sphere of it in water absorbs with its most prominent peak at 2.26 eV, where its cross-section for each volume is 23 μm² per μm³ and ε is −1.6 + 7.6i for the polarisation that absorbs most. By 5 eV that cross-section has risen further, to 62. The sphere's plasmon needs ε₁ near −3.5 and a small ε₂.", "From 0.51 eV to 0.68 eV the crystal is hyperbolic: ε₁ is negative for one polarisation and positive for another, and in both larger in size than ε₂. The loss matters least at 0.59 eV, where ε is −36 + 27i across c and 19 + 15i along c. Its lower end is set by the positive ε₁, and just beyond it ε is 13 + 13i along c. Its upper end is set by the negative ε₁, and just beyond it ε is −24 + 25i across c."]}, "run_times": {"this_property": ["r²SCAN single point with independent-particle optics (10 atoms, 294 k-points, 147-point k-mesh for the optics, 146 bands, k·p interpolation between the k-points): 88 s on 4 vCPUs (AMD EPYC)."]}}